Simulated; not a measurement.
{"formula": "La9CSb5O4", "space_group": "P4/n", "property": "a calculation that gave no result", "of": {"calculation": "HSE06 with spin–orbit coupling"}, "method": {"name": "HSE06 with spin–orbit coupling, for the crystal as relaxed in r²SCAN+rVV10", "program": "dft"}, "structure": {"origin_choice": 2, "cell": {"a": 10.494, "c": 9.477}, "sites": [["La", "2c", 0.25, 0.25, 0.182], ["La", "8g", 0.0235, 0.1711, 0.503], ["La", "8g", 0.046, 0.6458, 0.1603], ["C", "2c", 0.25, 0.25, 0.4316], ["Sb", "2c", 0.25, 0.25, 0.8178], ["Sb", "8g", 0.0561, 0.6522, 0.8019], ["O", "8g", 0.0236, 0.6281, 0.402]], "relaxed_in": "r²SCAN+rVV10", "starting_structure": "a calculated one from the Materials Project"}, "ground_state": {"method": "r²SCAN+rVV10", "program": "dft", "energy_above_hull_meV_per_atom": 12, "magnetic_order": "none"}, "notes_on_the_results": {"notes": ["By the plan of the DFT code, the quick way to the hybrid's levels with spin–orbit coupling needs more memory than this cell's run had here, and no run with more gave a result. Another build or program may need far less."]}, "run_times": {"this_calculation": ["r²SCAN+SOC single point with band energies (38 atoms, 36 k-points, with a search for the band edges over many further k-points): 5.2 min on 16 vCPUs (AMD EPYC).", "HSE06 single point with band energies (38 atoms, 3×3×3 k-mesh, bands at 3 k-points): 2.1 min on 32 vCPUs (AMD EPYC).", "The DFT code, check of an input that wasn't run, unfinished: 28 s on 32 vCPUs (Intel Xeon).", "Together these used 2.8 vCPU-hours."]}}